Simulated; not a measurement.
{"formula": "Ag4Cu3F10", "space_group": "I4/mmm", "property": "infrared spectrum", "method": {"name": "PBEsol+U (U = 7 eV on Cu), from the harmonic vibrations at Γ and the Born charges", "program": "dft", "known_error": "In our tests of r²SCAN on 200 measured infrared and Raman lines of 41 crystals, half of the frequencies were within 1.6% and nine in ten within 7%, soft ones worst, but no intensity was compared with a measurement; none of those tests was on a magnet or was in PBEsol+U."}, "notes": ["By symmetry, the optical modes are 6A1g + B1g + 7Eg, seen in Raman spectra alone; 7A2u + 9Eu, seen in infrared spectra alone; and 2B2u, seen in neither.", "Only a few kinds of bond are examined in naming a mode's motion, so it may also stretch others.", "The lines are at their harmonic, transverse frequencies, and a negative one is imaginary. Stability away from Γ wasn't calculated. Intensities are areas, averaged over directions and for a mole of the formula as it's written. A relative one has the largest as 100, and is null where symmetry forbids the line. Brackets give the direction of the field that is absorbed. Only the main shares of the kinetic energy are given.", "HSE06, or a U, can also open a gap in a crystal that is really a metal, and an insulator's response then doesn't apply to it.", "The remaining notes are on the crystal's structure and ground state.", "Without a U, r²SCAN can turn an insulating oxide or halide with moments into a metal.", "r²SCAN can give a metal moments that are too large, or that the real one lacks, and can choose the wrong order."], "caution": "Some of these results are doubtful; see the notes after them.", "structure": {"cell": {"a": 3.969, "c": 27.581}, "sites": [["Ag", "4e", 0, 0, 0.2962], ["Ag", "4e", 0, 0, 0.4297], ["Cu", "2a", 0, 0, 0], ["Cu", "4e", 0, 0, 0.1432], ["F", "4c", 0, 0.5, 0], ["F", "4e", 0, 0, 0.0731], ["F", "4e", 0, 0, 0.2137], ["F", "8g", 0, 0.5, 0.1414]], "relaxed_in": "r²SCAN", "starting_structure": "a calculated one from the Alexandria database"}, "values": {"infrared_active_lines": 16, "strongest_line_cm-1": 170, "its_intensity_km_per_mol": 723, "total_intensity_km_per_mol": 3743, "highest_polar_longitudinal_frequency_cm-1": 542, "lines": [{"frequency_cm-1": -11, "symmetry": "Eu (⊥ c)", "relative_intensity": 21, "raman_active": false, "kinetic_energy": "Ag 42%, F 41%, Cu 17%"}, {"frequency_cm-1": 11, "symmetry": "Eg", "relative_intensity": null, "raman_active": true, "kinetic_energy": "Ag 88%"}, {"frequency_cm-1": 14, "symmetry": "Eu (⊥ c)", "relative_intensity": 2, "raman_active": false, "kinetic_energy": "Ag 69%, F 21%"}, {"frequency_cm-1": 21, "symmetry": "Eg", "relative_intensity": null, "raman_active": true, "kinetic_energy": "Ag 59%, F 22%, Cu 19%"}, {"frequency_cm-1": 32, "symmetry": "Eu (⊥ c)", "relative_intensity": 6, "raman_active": false, "kinetic_energy": "F 59%, Cu 34%"}, {"frequency_cm-1": 36, "symmetry": "Eg", "relative_intensity": null, "raman_active": true, "kinetic_energy": "F 67%, Ag 24%"}, {"frequency_cm-1": 62, "symmetry": "A2u (∥ c)", "relative_intensity": 14, "raman_active": false, "kinetic_energy": "Ag 75%"}, {"frequency_cm-1": 67, "symmetry": "A1g", "relative_intensity": null, "raman_active": true, "kinetic_energy": "Ag 96%"}, {"frequency_cm-1": 75, "symmetry": "Eu (⊥ c)", "relative_intensity": 66, "raman_active": false, "kinetic_energy": "F 85%"}, {"frequency_cm-1": 78, "symmetry": "Eg", "relative_intensity": null, "raman_active": true, "kinetic_energy": "F 61%, Ag 26%"}, {"frequency_cm-1": 89, "symmetry": "Eu (⊥ c)", "relative_intensity": 5, "raman_active": false, "kinetic_energy": "F 86%"}, {"frequency_cm-1": 103, "symmetry": "B2u", "relative_intensity": null, "raman_active": false, "kinetic_energy": "F 100%"}, {"frequency_cm-1": 104, "symmetry": "A1g", "relative_intensity": null, "raman_active": true, "kinetic_energy": "Ag 88%"}, {"frequency_cm-1": 106, "symmetry": "B1g", "relative_intensity": null, "raman_active": true, "kinetic_energy": "F 100%"}, {"frequency_cm-1": 106, "symmetry": "Eg", "relative_intensity": null, "raman_active": true, "kinetic_energy": "F 97%"}, {"frequency_cm-1": 106, "symmetry": "B2u", "relative_intensity": null, "raman_active": false, "kinetic_energy": "F 100%"}, {"frequency_cm-1": 113, "symmetry": "A2u (∥ c)", "relative_intensity": 11, "raman_active": false, "kinetic_energy": "Ag 56%, F 30%"}, {"frequency_cm-1": 151, "symmetry": "A1g", "relative_intensity": null, "raman_active": true, "kinetic_energy": "Cu 52%, F 39%"}, {"frequency_cm-1": 156, "symmetry": "Eu (⊥ c)", "relative_intensity": 5, "raman_active": false, "kinetic_energy": "F 57%, Cu 43%"}, {"frequency_cm-1": 170, "symmetry": "Eu (⊥ c)", "relative_intensity": 100, "raman_active": false, "kinetic_energy": "F 53%, Cu 45%"}, {"frequency_cm-1": 173, "symmetry": "Eg", "relative_intensity": null, "raman_active": true, "kinetic_energy": "F 57%, Cu 42%"}, {"frequency_cm-1": 183, "symmetry": "A2u (∥ c)", "relative_intensity": 21, "raman_active": false, "kinetic_energy": "F 58%, Cu 33%"}, {"frequency_cm-1": 197, "symmetry": "A2u (∥ c)", "relative_intensity": 34, "raman_active": false, "kinetic_energy": "F 54%, Cu 40%"}, {"frequency_cm-1": 251, "symmetry": "A1g", "relative_intensity": null, "raman_active": true, "kinetic_energy": "F 78%, Cu 15%"}, {"frequency_cm-1": 275, "symmetry": "A2u (∥ c)", "relative_intensity": 1, "raman_active": false, "kinetic_energy": "Cu 54%, F 46%"}, {"frequency_cm-1": 374, "symmetry": "Eu (⊥ c)", "relative_intensity": 52, "raman_active": false, "kinetic_energy": "F 89%", "motion": "stretches Cu–F"}, {"frequency_cm-1": 470, "symmetry": "A1g", "relative_intensity": null, "raman_active": true, "kinetic_energy": "F 95%", "motion": "stretches Cu–F"}, {"frequency_cm-1": 473, "symmetry": "Eu (⊥ c)", "relative_intensity": 80, "raman_active": false, "kinetic_energy": "F 85%, Cu 15%", "motion": "stretches Cu–F"}, {"frequency_cm-1": 473, "symmetry": "Eg", "relative_intensity": null, "raman_active": true, "kinetic_energy": "F 85%, Cu 15%", "motion": "stretches Cu–F"}, {"frequency_cm-1": 486, "symmetry": "A2u (∥ c)", "relative_intensity": 63, "raman_active": false, "kinetic_energy": "F 82%, Cu 17%", "motion": "stretches Cu–F"}, {"frequency_cm-1": 496, "symmetry": "A2u (∥ c)", "relative_intensity": 38, "raman_active": false, "kinetic_energy": "F 92%", "motion": "stretches Cu–F"}, {"frequency_cm-1": 528, "symmetry": "A1g", "relative_intensity": null, "raman_active": true, "kinetic_energy": "F 80%, Cu 20%", "motion": "stretches Cu–F"}]}, "ground_state": {"method": "r²SCAN", "program": "dft", "energy_above_hull_meV_per_atom": 49, "magnetic_order": "ferromagnetic", "kind_of_order_is_decided_in_this_method": false}, "notes_on_the_results": {"notes": ["In r²SCAN the gap is under 0.3 eV, so the crystal was relaxed again in PBEsol+U, with a U of 7 eV on Cu. These results are for that crystal, and the structure that is given is the one from which it began. The new cell is 1.1% larger, and its gap on the k-mesh is 0.61 eV.", "The Born charges, as means over directions and each element's atoms, are 1.46 for Ag, 2.34 for Cu and −1.29 for F. A line's dipole needn't follow from the mean Born charges, since their principal values run from −1.99 to −0.94 for F.", "The lowest vibration at Γ, at 11i cm⁻¹, is too near zero to tell whether the crystal would distort.", "The crystal has no gap in r²SCAN, and a separate run found one of 0.79 eV in HSE06.", "The remaining notes are on the crystal's structure and ground state.", "The magnetic order is undecided, since the lowest states are too close to rank with confidence.", "The Cu ions lie on a symmetry axis and, by a rough count from the net moment, may have their d level partly filled, and no run started from a Jahn–Teller distortion that alternates from ion to ion. So r²SCAN could have missed a gap that needs such a distortion, or an order of the orbitals or charges."]}, "run_times": {"this_property": ["PBEsol+U single point, 5 runs (17 atoms, spin-polarised): from 5 s (25 k-points, light settings) to 24 s (49 k-points) on 4 vCPUs, summing to 79 s.", "PBEsol+U search for the lowest filling of the orbitals, 2 runs (17 atoms, 25 k-points, spin-polarised, light settings): 6 s to 3.6 min each on 4 vCPUs (AMD EPYC).", "PBEsol+U relaxation, 2 runs (17 atoms, spin-polarised): 13 s (243 k-points, 2 steps) and 16 s (100 k-points, 9 steps) on 16 vCPUs (AMD EPYC).", "PBEsol+U single point with band energies, 2 runs (17 atoms, 243 k-points, spin-polarised): 9 s (bands at 22 k-points) and 28 s (bands at 78 k-points) on 16 vCPUs.", "PBEsol+U DFPT Γ-point phonons, permittivity and Born charges with their ground state (17 atoms, 243 k-points, further k-points of its own for the field's response, spin-polarised): 5.1 min on 16 vCPUs (AMD EPYC).", "Together these used 2.0 vCPU-hours."]}}